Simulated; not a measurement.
{"property": "binding of a point defect to a dislocation", "host": "GaN", "host_structure": "wurtzite", "dislocation": "threading edge (a-type) dislocation", "burgers_vector": "1/3⟨11-20⟩, 3.18 Å long", "line": "[0001]", "glide_plane": "{1-100}", "form": "8 ring (rings as seen along the line), which in r²SCAN lies 0.12 eV/Å above the lowest form found", "defect": "interstitial F", "series": ["Interstitials at the threading edge (a-type) dislocation (8 ring) in GaN, by defect", "Interstitial F at the dislocations of GaN, by dislocation"], "definition": "The defect's energy in the perfect crystal less that at its best place found at the core, each over the same cell without it, so that a positive value means attraction. The defect is defined by the atoms added and removed, and may take any shape. The main value has the Fermi level at the middle of each method's own gap, and on each side the charge that HSE06 makes stable there, among those found. The cores' own bands keep their filling.", "cell": "A periodic cell of 680 atoms, 10.4 Å long along the line, has two straight dislocations of opposite sign. Each lies 18 Å from the nearest other, and the cell was strained to cancel its mean stress, except along the line. One dislocation takes the defect.", "method": "Plane-wave PAW DFT in our DFT code, at 0 K, with no vibrations or spin–orbit coupling. Every run has a cutoff of 330 eV (the middle of its fade, and below the program's default for many elements) and Gaussian smearing of 0.01 eV. r²SCAN relaxed the structures, at its own lattice. The values in HSE06 and a dielectric-dependent r²SCAN hybrid (18.4% exact exchange, which is 1/ε∞ in r²SCAN) are single points on those. Each supercell's energy follows our DFT code's search for lower electronic states, magnetic ones included. The reference is a perfect supercell of 672 atoms with the same length along the line. Forces are under 0.02 eV/Å, at the k-point (¼, ¼, ¼). Charged cells have Kumagai and Oba's correction, with r²SCAN's static permittivity (a mean of 9.9), and the two cells are aligned by the potential at the atoms farthest from the cores. A charge counts only where our own test finds its carriers bound to the defect, and not spread through the cell or along a core. A carrier that only a hybrid's own relaxation would trap is missed.", "search": "At the core the learned potential PET-MAD made 96 relaxations, from unlike hollows and other places and from random leaps. At each charge of the main search another learned potential relaxed 76 starts. DFT relaxed 10 structures: the lowest of those, and at other charges its own lowest. The perfect crystal was searched likewise, with 20 in DFT.", "known_errors": "This kind of calculation missed its small check against measurements. In Si, r²SCAN binds neutral O 44% and neutral B 90% more strongly than measured, and neutral Au 53% more weakly, though measurements average over sites. A weaker check of sites, mostly against images of nitride alloys, passed with 9 of 10: in eight cases in GaN, AlN and diamond (four from one experiment) r²SCAN puts the solute on the observed side of the core, as its size alone would, and in GaN it picks the dislocation that gathers more Al, but not the one that gathers more Mg. Binding energies in other hosts, and the charge levels, are unchecked. In 15 repeats, a cell with 1.8 times the atoms changed r²SCAN's binding by 0.025 eV (3%) on average, and by up to 0.08 eV (20%) for a charged dopant in GaAs. In 5, a longer line changed it by 0.016 eV (1%) on average. In 29 random cases, two searches from different seeds, one twice as wide and neither with exchanges of atoms, gave main values within 0.05 eV in 25. For a vacancy and an interstitial in SiC they differed by 0.6 and 0.7 eV (19 and 66%). In 6 cases the energy at some charge differed by over 0.1 eV, so the other charges and the levels are less sure. On 67 bindings in 14 semiconductors, r²SCAN in VASP differed by 0.024 eV (2%) on average, and at most by 0.18 eV (43%), for Cu in InP. That leaves out five in which VASP ended in another spin state, and those in which it gave no value. In 58 tests of r²SCAN, PBEsol and RPBE on small cells, these settings gave forces within 0.5% of those at 600 eV with the default cores.", "doubts": ["Some of these results are doubtful; see the notes after them."], "charge": {"at_the_core": -1, "in_the_perfect_crystal": -1}, "binding_energy_eV": {"r²SCAN": 3.83, "HSE06": 3.92, "dielectric-dependent r²SCAN hybrid": 3.99}, "agreement": "All find attraction. They span 0.16 eV, or 4% of their mean size.", "by_charge": {"+3": {"r²SCAN at the core": "not calculated", "r²SCAN in the perfect crystal": "4 Ga at 2.07–2.33 Å, 2.0 μB"}, "+2": {"r²SCAN at the core": "not calculated", "r²SCAN in the perfect crystal": "3 Ga + 1 N at 2.00–2.41 Å, 1.0 μB"}, "+1": {"r²SCAN at the core": "3 Ga at 1.90–2.16 Å, 0.0 μB", "r²SCAN in the perfect crystal": "2 Ga + 1 N at 1.95–2.39 Å, 0.0 μB", "binding_eV": {"r²SCAN": 4.58}}, "0": {"r²SCAN at the core": "2 Ga at 1.85–1.89 Å, 1.0 μB", "r²SCAN in the perfect crystal": "3 Ga + 1 N at 1.87–2.31 Å, 1.0 μB", "binding_eV": {"r²SCAN": 4.5}}, "−1": {"r²SCAN at the core": "2 Ga at 1.88–1.89 Å, 0.0 μB", "r²SCAN in the perfect crystal": "3 Ga + 6 N at 1.97–2.43 Å, 0.0 μB", "binding_eV": {"r²SCAN": 3.83, "HSE06": 3.92}}}, "charge_levels": {"about": "Transitions between the charges that count, in eV above the perfect crystal's valence edge, so with no shallow, hydrogen-like ones. HSE06 has only the charges that r²SCAN makes stable in or near its gap, at the core or in the crystal. The core's are given only within the window in which the clean core stays neutral, as judged by the clean array's bands and by opening or forming a bond to trap two carriers, with like trials of one. Here it's narrowed by a deeper trap, which separate runs found by relaxing a guest's charged form without the guest.", "r²SCAN": {"crystal's_gap": 2.37, "in_the_perfect_crystal": {"+3/+2": 0.02, "+2/−1": 0.34}, "window": [0.5, 2.03], "at_the_core": {"0/−1": 0.82}, "binding_eV_with_the_Fermi_level_at_the_window's_ends": [4.15, 3.83]}, "HSE06": {"crystal's_gap": 3.21, "in_the_perfect_crystal": {"+3/+2": 0.51, "+2/−1": 0.94}, "window": [0.65, 2.76], "at_the_core": {"+1/0": 0.84, "0/−1": 1.28}, "binding_eV_with_the_Fermi_level_at_the_window's_ends": [3.87, 3.92]}}, "by_place": {"about": "r²SCAN's binding at each unlike place that it relaxed, with the charge −1 there and in the perfect crystal.", "columns": ["x from the core's middle (Å)", "y", "the clean site's volume (% over the crystal's)", "nearest atoms", "binding (eV)"], "rows": [[0.0, 1.2, 12.2, "2 Ga at 1.88–1.89 Å", 3.83], [3.0, 1.2, 5.0, "2 Ga at 1.88–1.89 Å", 3.65]]}, "structures_in_r²SCAN": {"about": "Of the main states. Atoms are given in Å from the guest, with z along the line, and at the core y normal to {1-100}. The crystal's nearest neighbours are 1.95 Å apart. An interstitial's clean site is the six nearest atoms of the clean cell. A Löwdin charge depends on its basis, and suits only a comparison of the two places.", "clean_core": {"period_ang": 5.18, "in_5.18_ang_of_line": {"rings_of_3_4_5_or_7_atoms": {}, "atoms_without_their_four_usual_neighbours": {"Ga bonded to 3 N": 1, "N bonded to 3 Ga": 1}}, "shortest_and_longest_bonds_ang": {"Ga–N": [1.82, 2.22]}, "least_and_greatest_bond_angle_deg": [90, 129]}, "at_the_core": {"ang_from_the_core's_middle": 1.2, "side": "away from the extra half-plane (stretched)", "clean_site's_Voronoi_volume_percent_over_the_crystal's": 12.2, "electron's_potential_energy_at_the_clean_site_over_the_far_atoms'_eV": -0.35, "nearest_atoms": "2 Ga at 1.88–1.89 Å", "host_atoms_that_moved_over_0.3_bonds": 7, "Lowdin_charge_e": -0.4, "moment_added_to_the_cell_muB": 0.0, "charge_correction_eV": 0.06, "atoms": ["F 0.00 0.00 0.00", "Ga -0.90 1.42 0.84", "Ga 0.00 -1.69 0.84", "N 2.53 0.22 0.08", "N -2.55 0.57 0.12", "N -1.55 -2.47 0.08", "N 0.01 -1.55 -2.54", "N 1.44 -2.63 0.06", "N -0.84 1.43 -2.50", "Ga -2.41 0.56 -1.83", "N 0.02 -1.53 2.68", "Ga 2.56 0.15 -1.73", "N -0.80 1.41 2.69", "N -0.33 3.18 0.14", "Ga -2.86 -1.26 0.76", "Ga 2.81 -1.50 0.74", "Ga -1.49 -2.40 -1.84", "Ga 1.39 -2.57 -1.85"]}, "in_the_perfect_crystal": {"nearest_atoms": "3 Ga + 6 N at 1.97–2.43 Å", "host_atoms_that_moved_over_0.3_bonds": 0, "Lowdin_charge_e": -0.44, "moment_added_to_the_cell_muB": 0.0, "charge_correction_eV": 0.06, "atoms": ["F 0.00 0.00 0.00", "Ga 1.57 -0.91 -0.77", "Ga -1.57 -0.91 -0.77", "Ga 0.00 1.82 -0.77", "N 0.00 1.95 1.25", "N -1.69 -0.98 1.25", "N 1.69 -0.97 1.25", "N 1.66 0.96 -1.48", "N -1.66 0.96 -1.48", "N 0.00 -1.92 -1.48", "Ga -1.58 0.91 1.80", "Ga 1.58 0.91 1.80", "Ga 0.00 -1.82 1.80"]}}, "notes_on_the_results": {"doubts": ["With the guest taken out again, the dislocation relaxed up to 0.41 eV below the clean cell in r²SCAN. In every method such a fall is taken off the binding of each state whose core has changed in that way, which for the main one is 0.29 eV in r²SCAN, 0.48 eV in HSE06 and 0.88 eV in the dielectric-dependent r²SCAN hybrid. A state that is only about halfway there is unsure by the whole fall, and a level includes any difference between its two charges' falls.", "Atoms over two bonds from the defect moved by up to 0.8 Å, so the core has shifted or been rebuilt, and the value holds for one defect in each 10 Å of line."]}, "run_times": ["r²SCAN relaxation of the host alone in the dipole's cell, with a search for lower electronic states, in our DFT code (680 atoms): 1,029 s on 32 vCPUs (AMD EPYC).", "a search of a defect's sites and shapes, with the learned potential PET-MAD, 2 runs (672 to 680 atoms): 453 to 546 s each on 16 vCPUs (AMD EPYC).", "r²SCAN relaxation of the defect in the dipole's cell, with a search for lower electronic states, in our DFT code, 10 runs (681 atoms): 43 to 260 s each on one H100.", "relaxations with a learned potential, and not DFT, 11 runs (673 to 681 atoms): 13 to 45 s each on one shared H100.", "r²SCAN relaxation of the host after the guest has left, in the dipole's cell, with a search for lower electronic states, in our DFT code, 5 runs (680 atoms): 40 to 53 s each on one H100.", "HSE06 single point of the defect in the dipole's cell, with a search for lower electronic states, in our DFT code, 3 runs (681 atoms): 91 to 104 s each on one H100.", "HSE06 single point of the host alone in the dipole's cell, with a search for lower electronic states, in our DFT code (680 atoms): 77 s on one H200.", "HSE06 single point of the host after the guest has left, in the dipole's cell, with a search for lower electronic states, in our DFT code, 2 runs (680 atoms): 84 to 87 s each on one H100.", "r²SCAN relaxation of carriers that the clean core traps, in the dipole's cell, with a search for lower electronic states, in our DFT code, 2 runs (680 atoms): 3,060 to 13,334 s each on 32 vCPUs (AMD EPYC).", "r²SCAN relaxation of carriers that the clean core traps, in the dipole's cell, with a search for lower electronic states, in our DFT code, 7 runs (680 atoms): 47 to 89 s each on one H100.", "HSE06 single point of carriers that the clean core traps, in the dipole's cell, with a search for lower electronic states, in our DFT code (680 atoms): 86 s on one H100.", "dielectric-dependent r²SCAN hybrid single point of the defect in the dipole's cell, with a search for lower electronic states, in our DFT code (681 atoms): 110 s on one H100.", "dielectric-dependent r²SCAN hybrid single point of the host alone in the dipole's cell, with a search for lower electronic states, in our DFT code (680 atoms): 110 s on one H100.", "dielectric-dependent r²SCAN hybrid single point of the host after the guest has left, in the dipole's cell, with a search for lower electronic states, in our DFT code (680 atoms): 110 s on one H100.", "r²SCAN relaxation of the host alone in the perfect supercell, with a search for lower electronic states, in our DFT code (672 atoms): 531 s on 32 vCPUs (AMD EPYC).", "r²SCAN relaxation of the defect in the perfect supercell, with a search for lower electronic states, in our DFT code (673 atoms): 3,128 s on 32 vCPUs (Intel Xeon).", "r²SCAN relaxation of the defect in the perfect supercell, with a search for lower electronic states, in our DFT code, 19 runs (673 atoms): 39 to 335 s each on one H100.", "HSE06 single point of the defect in the perfect supercell, with a search for lower electronic states, in our DFT code, 3 runs (673 atoms): 84 to 118 s each on one H100.", "HSE06 single point of the host alone in the perfect supercell, with a search for lower electronic states, in our DFT code (672 atoms): 81 s on one H100.", "dielectric-dependent r²SCAN hybrid single point of the defect in the perfect supercell, with a search for lower electronic states, in our DFT code (673 atoms): 106 s on one H100.", "dielectric-dependent r²SCAN hybrid single point of the host alone in the perfect supercell, with a search for lower electronic states, in our DFT code (672 atoms): 99 s on one H200."]}